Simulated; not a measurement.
{"formula": "RbTl2Sn2I7", "space_group": "Imm2", "property": "Mössbauer parameters", "of": {"nucleus": "119Sn"}, "method": {"name": "r²SCAN+rVV10", "program": "dft", "known_error": "In our tests its isomer shifts missed 27 measured ones by 0.12 mm/s on average, and its splittings were typically a quarter off, and too large for tin(II)."}, "notes": ["The parameters are for atoms at rest. Velocities are for the γ ray of 23.87 keV. The splitting has the sign of eQVzz, for the excited level's tabulated quadrupole moment Q of −132 mb (Stone, IAEA, INDC(NDS)-0833, 2021).", "The isomer shift is against CaSnO₃ or SnO₂, from the density at the nucleus by a straight line that is fitted to the measured shifts of 27 sites. How well it ranks similar crystals hasn't been tested.", "Spin–orbit coupling is left out, which can move the gradients at and beside Tl, Sn and I. In our tests it moved some heavy elements' by next to nothing, and Bi's in Bi₂Se₃ by over half.", "The remaining notes are on the crystal's structure and ground state.", "Without spin–orbit coupling, the gap in r²SCAN+rVV10 of a halide of Tl or Pb is typically about 10% too narrow.", "With spin–orbit coupling a gap in r²SCAN+rVV10 is usually too narrow, so it needn't be nearer the real one than the gap without."], "caution": "The crystal's structure or ground state is in some doubt; see the notes after the results.", "values": {"sites": {"Sn": {"isomer_shift_mm_per_s": 3.68, "quadrupole_splitting_mm_per_s": 0.53, "Vzz_1e21_V_per_m2": -5.91, "asymmetry": 0.69, "Vzz_axis": "towards a neighbouring I"}}}, "structure": {"cell": {"a": 6.15, "b": 26.007, "c": 6.781}, "sites": [["Rb", "2a", 0, 0, 0], ["Tl", "4d", 0, 0.2902, 0.541], ["Sn", "4d", 0, 0.3845, 0.9317], ["I", "2b", 0, 0.5, 0.826], ["I", "4d", 0, 0.1202, 0.3628], ["I", "4d", 0, 0.2651, 1.056], ["I", "4d", 0, 0.4135, 0.3434]], "relaxed_in": "r²SCAN+rVV10", "starting_structure": "a calculated one from the Alexandria database"}, "ground_state": {"method": "r²SCAN+rVV10", "program": "dft", "energy_above_hull_meV_per_atom": 73, "magnetic_order": "none"}, "notes_on_the_results": {"notes": ["By Löwdin's projections, Sn's valence shell holds 1.87 s and 1.78 p electrons, of which the p orbital along the axis of Vzz holds 0.61 electrons, and the two across it 0.58 each on average. These counts move charge from anions to cations, so they compare only between sites with like neighbours, and to about 0.03 electron. In our tests an imbalance of under 0.2 electron followed the gradient poorly. In a few test crystals an s electron was worth about +3.6 mm/s of shift, and a p electron −0.4.", "The remaining notes are on the crystal's structure and ground state.", "The crystal's relaxation moved far from the starting structure."]}, "run_times": {"this_property": ["r²SCAN+rVV10 single point with electric field gradients (12 atoms, 72 k-points): 35 s on 4 vCPUs (AMD EPYC).", "r²SCAN+rVV10 single point (12 atoms, 72 k-points): 45 s on 4 vCPUs (AMD EPYC).", "Together these used 5.3 vCPU-minutes."]}}